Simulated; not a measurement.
{"formula": "C14H14CoN2O8", "space_group": "P-1", "property": "magnetic ordering temperature, exchange couplings and magnons", "method": {"name": "r²SCAN+rVV10 fit to collinear orders' energies, with a classical Monte Carlo", "program": "The DFT code and UppASD 6.0.2", "known_error": "On insulators in our tests, it came within a quarter of the measured ordering temperature for 8 of 17, and was mostly too high."}, "notes": ["The couplings are from the energies of collinear orders, with the relaxed crystal held. 14 runs were made, in cells of up to 78 atoms. The k-meshes have 30 to 36 points.", "The Curie–Weiss temperature is much rougher than an ordering temperature, and can have the wrong sign where couplings compete.", "With the same couplings, quantum spins S would have mean-field and Curie–Weiss temperatures (S + 1)/S times as large as these classical ones.", "The remaining notes are on the crystal's structure and ground state.", "Without a U, the gap in r²SCAN+rVV10 of a compound with moments on an open d shell can be several times too narrow.", "r²SCAN+rVV10 can choose the wrong magnetic order, or give one to a crystal that really has none."], "caution": "Some of these results are doubtful; see the notes after them.", "values": {"neel_temperature_K": null}, "structure": {"cell": {"a": 5.237, "b": 6.962, "c": 9.707, "alpha": 88.4, "beta": 83.15, "gamma": 75.44}, "sites": [["N", "2i", 0.1347, 0.3206, 0.8308], ["H", "2i", 0.2468, 0.5357, 0.0933], ["H", "2i", 0.2788, 0.0094, 0.4349], ["H", "2i", 0.3565, 0.3908, 0.3224], ["H", "2i", 0.3803, 0.8152, 0.8454], ["H", "2i", 0.446, 0.3125, 0.5113], ["H", "2i", 0.5177, 0.1861, 0.7498], ["H", "2i", 0.4761, 0.197, 0.0152], ["Co", "1a", 0, 0, 0], ["C", "2i", 0.0316, 0.4681, 0.5699], ["C", "2i", 0.0552, 0.9374, 0.691], ["C", "2i", 0.0677, 0.0183, 0.4405], ["C", "2i", 0.1058, 0.5592, 0.1856], ["C", "2i", 0.1599, 0.4845, 0.3143], ["C", "2i", 0.2843, 0.3548, 0.5942], ["C", "2i", 0.3318, 0.2823, 0.7244], ["O", "2i", 0.1033, 0.0117, 0.1988], ["O", "2i", 0.1749, 0.2317, 0.9515], ["O", "2i", 0.3009, 0.8609, 0.6857], ["O", "2i", 0.3609, 0.7941, 0.9475]], "relaxed_in": "r²SCAN+rVV10", "starting_structure": "a measured one from the Crystallography Open Database"}, "ground_state": {"method": "r²SCAN+rVV10", "program": "dft", "energy_above_hull_meV_per_atom": 268, "magnetic_order": "antiferromagnetic"}, "notes_on_the_results": {"notes": ["The fit is too poor for any of the figures below to be given as a value. Such a misfit comes from couplings of more than two spins, from orbitals that are filled differently in different orders, or from longer couplings than could be fitted.", "They are fitted to E = −Σ J e·e over pairs of unit vectors, so a positive J favours parallel spins. There are 4 couplings, out to 9.7 Å, which take in those of longer bonds. Of the couplings, 3 are too small to tell from none, and taken as none. The fit misses the energies by 1.6 meV per spin, where those energies span 4.5 meV per spin. The spins are Co 3.0 μB, by the orders' net moments.", "The chief couplings in meV, each with the first atom's number of such neighbours and how their spins lie: Co–Co −1.03 (2 at 5.24 Å, opposed).", "All of one atom's couplings add up to: Co +2.07 meV. In such a sum each counts as positive where it favours this order. In the model, parallel spins lie 2.1 meV per spin above this order, with the structure held.", "In the model this order is stable against every small turn, so no spiral, canting or other order lies lower.", "In a classical Monte Carlo (UppASD) it orders at 0.28 K, against 8.0 K in mean field. Its couplings of over a twentieth of the strongest join the spins only into chains. The Monte Carlo's figure then rests on what little holds the order together, and on the shape of the sample that was simulated, so it isn't given as a value. Whether and where the real crystal orders would also depend on quantum fluctuations and on the anisotropy, which is left out. The Curie–Weiss temperature is −8.0 K.", "Magnons, by UppASD's linear spin-wave theory without anisotropy: their band is 1.4 meV wide, and long waves travel at 1.1 km/s in the fastest direction. The long waves' speed in the slowest direction couldn't be settled.", "The remaining notes are on the crystal's structure and ground state.", "Its volume ends 6% smaller than in the measured structure from which it began. The calculation leaves out thermal and zero-point expansion."]}, "run_times": {"this_property": ["r²SCAN+rVV10 single point, 14 runs (78 atoms, spin-polarised): from 28 s (30 k-points) to 69 s (36 k-points) on 16 vCPUs, summing to 11 min.", "UppASD, classical Heisenberg Monte Carlo temperature scan with the model's ground state and spin waves (2 spins and 2 couplings per cell, supercells of some thousands of spins): 25 s on 16 vCPUs (AMD EPYC).", "Together these used 2.9 vCPU-hours."]}}